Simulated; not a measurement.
{"formula": "PbCu2O2", "space_group": "C2/c", "property": "relaxed structure and ground state", "method": {"name": "rev-vdW-DF2", "program": "VASP 6.6.1", "in_general": "The crystal is relaxed with density functional theory in VASP, a plane-wave PAW code, using rev-vdW-DF2, a nonlocal van der Waals functional, with spin. DFT starts from a learned potential's guess (PET-MAD or PET-OMat) where that lies near the starting structure, and from the starting structure too where the guess goes far. A few collinear magnetic orders are tried wherever a moment survives, and the relaxation keeps the starting symmetry unless such an order lowers it. All this is at 0 K, for perfectly ordered crystals, without zero-point energy, spin–orbit coupling or a Hubbard U. VASP gives the energies, forces and stresses, and our own optimiser moves the atoms and the cell, with the stress corrected for the finite cutoff.", "caveats": ["Spin–orbit coupling, which is left out, may narrow or close this gap. In our tests on 186 insulators with lead, pooled over methods from PBE and r²SCAN to hybrids and G₀W₀, it took 0.3 eV off the gap in the median, and up to 1.4."]}, "structure": {"cell": {"a": 8.17, "b": 8.351, "c": 6.077, "beta": 132.66}, "sites": [["Pb", "4e", 0, 0.3791, 0.25], ["Cu", "4a", 0, 0, 0], ["Cu", "4c", 0.25, 0.25, 0], ["O", "8f", 0.174, 0.1797, 0.2099]], "relaxed_in": "rev-vdW-DF2", "starting_structure": "a measured one from the Crystallography Open Database", "before_relaxation": {"space_group": "C2/c", "cell": {"a": 8.222, "b": 8.289, "c": 6.015, "beta": 132.62}, "sites": [["Pb", "4e", 0, 0.3725, 0.25], ["Cu", "4a", 0, 0, 0], ["Cu", "4c", 0.25, 0.25, 0], ["O", "8f", 0.1708, 0.1833, 0.2101]]}}, "values": {"volume_Å3_per_atom": 15.25, "density_g_per_cm3": 7.98, "formation_energy_eV_per_atom": -0.78, "band_gap_eV": 0.61, "least_direct_gap_eV": 0.81, "magnetic_order": "none"}, "measured": ["Measured at an unlisted temperature: a = 8.222 Å, b = 8.289 Å, c = 6.015 Å and β = 132.62° (Szillat and Teske, Zeitschrift für anorganische und allgemeine Chemie 620, 1307, 1994; COD 1535315). The relaxed volume is 1.1% larger. In the measured cell, the relaxed fractional coordinates put every atom within 0.06 Å of its measured place."], "notes_on_the_results": {"notes": ["Relaxed PbCu₂O₂: space group C2/c, 10 atoms in the primitive cell, 15.25 Å³ per atom, 7.98 g/cm³", "Neighbours: Pb has 4 O (2 at 2.31 and 2 at 2.50 Å) [PbO₄, all to one side, with angles of 79, 84, 88 and 157°]. Cu1 has 2 O at 1.86 Å (180° apart) and 2 Cu at 2.92 Å. Cu2 has 2 O at 1.85 Å (180° apart) and 2 Cu at 2.92 Å. O has 2 Cu at 1.85 and 1.86 Å (104° apart) and 2 Pb at 2.31 and 2.50 Å. The shortest Pb–Cu distance is 3.41 Å and Pb–Pb 3.65 Å.", "Formation energy: −0.780 eV per atom, from fcc Pb (space group Fm-3m), fcc Cu (space group Fm-3m) and O₂ molecules.", "Magnetism: no moments survive from a start with parallel spins.", "Band gap (rev-vdW-DF2): 0.61 eV, indirect, from a point near k = (0.29, 0.02, −0.44) to the zone-boundary point k = (0, 1, 0). The least direct gap is 0.81 eV, at the zone-boundary point k = (0, 1, 0). Spin–orbit coupling, which is left out, may narrow or close this gap. In our tests on 186 insulators with lead, pooled over methods from PBE and r²SCAN to hybrids and G₀W₀, it took 0.3 eV off the gap in the median, and up to 1.4. Here k is in the reciprocal axes of the conventional cell."]}, "run_times": {"this_calculation": ["VASP, rev-vdW-DF2 single point, 3 runs (10 atoms): from 52 s (32 k-points, spin-polarised, light settings) to 2.3 min (128 k-points) on 16 vCPUs, summing to 4.8 min.", "The learned potential PET-OMat, finite-difference Hessian to precondition DFT's relaxation (10 atoms): 9 s on 4 vCPUs (Intel Xeon).", "VASP, rev-vdW-DF2 relaxation (10 atoms, 4×4×4 k-mesh, 3 steps): 3.0 min on 16 vCPUs (AMD EPYC).", "VASP, rev-vdW-DF2 single point with band energies (10 atoms, 5×5×5 k-mesh, bands at 309 k-points): 4.2 min on 16 vCPUs (Intel Xeon).", "Together these used 3.2 vCPU-hours."]}}